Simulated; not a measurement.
{"fragment": "SiHCl2", "formula": "SiHCl2", "covered_by": "F*, 18 in the cell, or 11.7 a nm²", "face": "NbSi₂(10-12)", "about": "Part of a network of reactions for the thermal atomic layer deposition of NbSi2 on itself. The slab was cut from the crystal at rev-vdW-DF2's lattice (a = 4.810, c = 6.607 Å), and is 7.6 Å thick, with its lowest 52% of atoms held and Si outermost. In rev-vdW-DF2 it had the lowest surface energy, by only 1 to 3%, of 24 endings of 6 low-index faces that aren't polar, each in its smallest cell, at chemical potentials midway between those of the film's equilibria with its two neighbouring solids. In rev-vdW-DF2's tests of this slab with Cl, CO and an adatom, a finer k-mesh than the energies' moved an energy of adsorption by up to 0.006 eV (0.5%), a wider cell (where the site was the same) by 0.01 eV (1.0%), and more held layers by 0.03 eV (2.5%), where the percentages are of those energies' mean size.", "method": "Plane-wave PAW DFT in our DFT code. rev-vdW-DF2 made the structures and vibrations, from starts that learned potentials proposed, and r²SCAN+rVV10, optB88-vdW and RPBE are single points on those structures. optB88-vdW is close kin to rev-vdW-DF2, so their agreement shows little. RPBE has no dispersion, so it binds large fragments too weakly, to the slab and to each other. A star marks what is adsorbed. Energies are electronic, with no zero-point energy unless they say so. PET-MAD ran with D3 dispersion. The slab is Nb27Si60, with its lowest 45 atoms held, in a cell of 1.53 nm² by 25 Å, with a dipole correction. Its k-mesh is 2×2 shifted for structures and 3×3 shifted for energies, which are extrapolated from a Gaussian smearing of 0.2 eV. Each energy had a search for lower electronic states. rev-vdW-DF2's also tested for a magnet, and the other methods have spin only where it found one. In a bond or a structure the slab's atoms are marked (s) and the layer's (l), and z is from the slab's highest atom under the layer alone. Atoms count as bonded within 1.22 times the sum of their covalent radii plus 0.1 Å, and hollows of different stacking aren't told apart. Wavenumbers are with the slab held still, so by the reduced mass the stretch of a bond to one of its atoms is too low, by up to about half where that atom is much the lighter. The layer is held still too, so the stretch of a heavy atom's bond to one of its light atoms can be several times too low. The layer's copies are spectators, and whatever the equation names is added to them. Every structure has that same count, which stay whole on the slab but are arranged anew, and its energy is taken against the layer alone, as its own search arranged it, which needn't be the lowest way. What is added can squeeze the spectators into the rest of a small cell, which can cost more than on a wide face at this coverage. Only a metal atom that is added, bare or in a complex, may bond to spectators, and not if one of its ligands is their like. Any other bond to one counts as another species, and so as another step. Whether such a layer would form, or last at a process's temperature, isn't tested here.", "the_layer_alone_in_rev-vdW-DF2": {"copies_by_their_bonds": {"F to 1 Nb and 1 Si": 11, "F to 1 Si": 6, "F to 2 Nb and 1 Si": 1}, "it_rebuilds_the_face": "It moves atoms of the slab by up to about 1.4 Å."}, "known_errors": ["Against 9 binding energies of H, O and small molecules on Ru, Rh and Ir, derived from measurements, the mean absolute error was 0.33 eV (29% of the mean size) in rev-vdW-DF2, 0.49 (43%) in r²SCAN+rVV10, 0.33 (29%) in optB88-vdW and 0.29 (25%) in RPBE. In rev-vdW-DF2, all of them were too strong. RPBE's error is mostly that of NH₃ and two alkanes, which it binds too weakly or not at all. In rev-vdW-DF2, 7 differences between them of over 0.2 eV (0.61 on average) were 25% off, and 100% had the right sign. So rev-vdW-DF2 missed our pass mark (0.2 eV and 25%, with differences under 50% off and 85% right in sign). Trends between faces are barely tested. No measured case had a halogen, a precursor or a large ligand, or was on Mo or a compound.", "That check is of clean faces. Among spectators only two values were checked, water's binding among O on Ru and CO's barrier to burning among O on Rh (with 0.44 of a layer, against the measured 0.5), and the mean absolute error was 0.18 eV (20% of the mean size) in rev-vdW-DF2, 0.33 (37%) in r²SCAN+rVV10, 0.18 (21%) in optB88-vdW and 0.27 (30%) in RPBE. These are too few for a pass.", "A lower arrangement may exist. A fragment that is no step's reactant has seldom had such a start.", "Of 161 random states and tops on covered faces, a search twice as long from another seed found one lower by over 0.1 eV for 29 (18%), by 1.12 eV at most, and only a higher one for 25. It found one for 1 of the 2 that had none.", "In 14 random cases with no spin in the narrower cells, VASP's r²SCAN+rVV10 gave the saddles' heights over their two ends within 0.008 eV of this program's on average (1.0% of their mean size), and 0.04 eV at worst."], "search": "The learned potential PET-MAD relaxed 118 starts, and then 160 changes to the lowest. Some were set aside, as one of the slab's atoms left its site (13 starts); it broke up (8 starts); a spectator rose out of contact with the slab (7 starts); it bonded to a spectator (2 starts). Another learned potential relaxed the lowest again. DFT relaxed 4 of the proposed structures.", "reaction": "2 HCl(g) + SiH4(g) → SiHCl2* + 2.5 H2(g)", "its_energy_eV": {"covered": {"rev-vdW-DF2": -2.52, "r²SCAN+rVV10": -2.62, "optB88-vdW": -2.75, "RPBE": -1.39, "range": "1.36 eV, 59% of their mean size (0.23 eV without RPBE)", "signs": "agree"}, "clean": {"rev-vdW-DF2": -2.49, "r²SCAN+rVV10": -2.58, "optB88-vdW": -2.51, "RPBE": -1.56}}, "rise_from_the_clean_face_eV": {"rev-vdW-DF2": -0.04, "r²SCAN+rVV10": -0.04, "optB88-vdW": -0.25, "RPBE": 0.16, "range": "0.41 eV, 335% of their mean size (0.21 eV without RPBE)", "signs": "differ, but only by RPBE's"}, "in_rev-vdW-DF2": {"bonded": "Si to 1 Si; Cl to 1 Nb", "bonded_on_the_clean_face": "Si to 1 Nb and 1 Si; H to 1 Nb", "bonds_to_the_slab_Å": {"Si2–Si(s)": [2.34], "Cl4–Nb(s)": [2.76]}, "own_bonds_Å": {"Cl1–Si2": 2.04, "Si2–H3": 1.49, "Si2–Cl4": 2.15}, "bader_charge_e": -0.11, "bader_charges_e": {"Cl1": -0.7, "Si2": 1.86, "H3": -0.59, "Cl4": -0.68}, "work_function_eV": {"the_layer_alone": 5.76, "with_it": 5.83}, "wavenumbers_cm-1": "42 67 95 103 141 182 285 415 546 666 752 2178", "to_the_nearest_spectators_Å": ["H3–F(l) 2.95", "Cl4–F(l) 3.05", "Si2–F(l) 3.15"], "structure_Å": "Cl1 0.00 0.00 2.83; Si2 -0.23 1.63 1.62; H3 -1.07 2.64 2.32; Cl4 1.71 2.54 1.43; Si(s) -0.56 1.09 -0.63; Nb(s) 1.81 2.27 -1.31; F(l) -2.41 5.16 1.57; F(l) 3.96 0.51 1.10; F(l) -0.51 4.45 0.22"}, "notes_on_the_results": {"doubts": ["SiHCl2*, with the layer, moves an atom of the slab by about 1.55 Å, so it doesn't simply lie on the face as that was cut."]}, "run_times": ["a search for a fragment's layers with the learned potential PET-MAD (123 atoms): 4,929 s on 16 vCPUs (AMD EPYC).", "anneals by molecular dynamics, and relaxations with a learned potential, and not DFT (105 atoms): 82 s on one shared H100.", "relaxations with a learned potential, and not DFT, 2 runs (105 to 109 atoms): 1 to 2 s each on one shared H100.", "rev-vdW-DF2 relaxation of a slab in our DFT code, 9 runs (105 to 109 atoms): 67 to 185 s each on 16 vCPUs (AMD EPYC, Intel Xeon).", "rev-vdW-DF2 single point on a slab in our DFT code, with a search for lower electronic states, 4 runs (105 to 109 atoms): 64 to 611 s each on 16 vCPUs (AMD EPYC, Intel Xeon).", "a search for a fragment's poses with the learned potential PET-MAD (91 atoms): 457 s on 16 vCPUs (AMD EPYC).", "a search for a fragment's poses among spectators with the learned potential PET-MAD (109 atoms): 1,803 s on 16 vCPUs (Intel Xeon).", "r²SCAN+rVV10 single point on a slab in our DFT code, with a search for lower electronic states, 2 runs (105 to 109 atoms): 133 to 310 s each on 16 vCPUs (AMD EPYC, Intel Xeon).", "optB88-vdW single point on a slab in our DFT code, with a search for lower electronic states, 2 runs (105 to 109 atoms): 48 to 92 s each on 16 vCPUs (AMD EPYC, Intel Xeon).", "RPBE single point on a slab in our DFT code, with a search for lower electronic states, 2 runs (105 to 109 atoms): 52 to 57 s each on 16 vCPUs (AMD EPYC, Intel Xeon).", "rev-vdW-DF2 force constants of an adsorbate by finite differences in our DFT code (109 atoms): 451 s on 16 vCPUs (AMD EPYC)."]}